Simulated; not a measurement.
{"formula": "Cr3NiIr4", "space_group": "I4/mmm", "property": "magnetocrystalline anisotropy and orbital moments", "method": {"name": "r²SCAN with spin–orbit coupling, in the projected form, by second variation, summed by tetrahedra", "program": "dft", "known_error": "On 20 ferromagnetic metals in our tests, given their measured structures and orders, it had the measured easy direction for 16 and the anisotropy constant within a factor of two for 10, but another order can reverse its sign. r²SCAN has no unique form for spins that can tilt. On 60 random magnets with small cells, in the DFT code but with smearing, older PAW data and coarser k-meshes, the spin–orbit part in its multicollinear form, which we trust less, differed from the projected form's by a median of 21%, and had the other sign for 6. In the projected form, second variation came within 10% of self-consistent runs for 56 of the 58 of those that had both."}, "notes": ["With so heavy an element, second variation can be a third off a self-consistent result.", "The anisotropy is for 0 K, and includes the dipolar energy. We haven't tested the orbital moments against measurements.", "The remaining notes are on the crystal's structure and ground state.", "r²SCAN puts the magnetic metals Cr, Fe and Co too low in energy beside many of their compounds, so one that has been made can seem unstable, most of all where that element is among its competing phases.", "r²SCAN can give a metal moments that are too large, or that the real one lacks, and can choose the wrong order.", "r²SCAN's large moments on Cr made several metals' volumes over 5% too large in our tests."], "values": {"anisotropy_constant_MJ_per_m3": -9.5, "anisotropy_energy_meV_per_magnetic_atom": -2.1, "easy_plane_at_right_angles_to": "c", "direction_is_clear_of_the_k_point_error": true, "orbital_moments_μB": {"spins along c": {"Cr1": 0.023, "Cr2": 0.011, "Ni": 0.044, "Ir": 0.052}, "spins along a": {"Cr1": 0.022, "Cr2": 0.068, "Ni": 0.036, "Ir": 0.043}}}, "structure": {"cell": {"a": 3.8, "c": 14.676}, "sites": [["Cr", "2a", 0, 0, 0], ["Cr", "4e", 0, 0, 0.2507], ["Ni", "2b", 0, 0, 0.5], ["Ir", "8g", 0, 0.5, 0.1227]], "relaxed_in": "r²SCAN", "starting_structure": "a calculated one from the Alexandria database"}, "ground_state": {"method": "r²SCAN", "program": "dft", "energy_above_hull_meV_per_atom": 26, "magnetic_order": "antiferromagnetic"}, "notes_on_the_results": {"notes": ["In the calculated order, spins are opposed in all of the Cr2–Cr2 pairs at 2.69 Å and in none of the Cr1–Cr2 pairs at 3.68 Å. An element's sites are numbered as they come in the structure. The real crystal's pattern can be another.", "Spin–orbit coupling is added to the collinear state by second variation. In r²SCAN the spin moments within atomic spheres are Cr1 ±2.40, Cr2 ±2.54, Ni ±0.48, Ir ±0.13 μB. The magnetic atoms are taken to be those of Cr1 and Cr2.", "The spins lie in the plane at right angles to c. Along c they cost 2.09 meV per magnetic atom more, so K = −9.50 MJ/m³, to within about 0.24 from the k-points and how they are summed.", "In meV per magnetic atom, the energy along a less that along c is made of −2.06 from spin–orbit coupling in second variation with smearing, −0.07 from removing the smearing and +0.03 from the dipolar fields between the atoms (without a sample's shape). Half the change in each element's spin–orbit energy is Cr +0.17, Ni +0.20, Ir −2.63. That splits what two elements cause together equally between them, and would add up to the first part if second order were exact.", "Orbital moments are means over a site's atoms, projected on orthogonalised (Löwdin) atomic orbitals, in second variation, and positive where parallel to the atom's spin.", "The dipolar part is summed over the spin density of the run without spin–orbit coupling. It leaves out each atom's field on itself, taking an atom to be all the points that lie nearest to it.", "In its projected form, r²SCAN sees the spin density only along the direction that is being tested, so a tilt of the spins away from that direction has no exchange field.", "The finest k-mesh has 1,600 points. The directions' energies are summed on it by tetrahedra, which have no smearing but converge more slowly with the k-mesh. The density, the spin and orbital moments and the elements' shares have a Gaussian smearing of 0.1 eV. The PAW data and the cutoff, of 627 eV, are the defaults of the DFT code."]}, "run_times": {"this_property": ["r²SCAN single point (16 atoms, 200 k-points, spin-polarised): 28 s on 8 vCPUs (Intel Xeon).", "NumPy and SciPy, dipolar sum over the spin density: 5 s on 8 vCPUs (Intel Xeon).", "r²SCAN single point with force-theorem magnetic anisotropy, continued from the converged state (16 atoms, 200 k-points, 1,600-point k-mesh for the non-self-consistent bands, spin-polarised): 5.7 min on 8 vCPUs (Intel Xeon).", "Together these used 50 vCPU-minutes."]}}